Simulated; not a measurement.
{"formula": "BaSO4", "space_group": "Cmcm", "property": "dielectric response", "method": {"name": "r²SCAN perturbation theory, at 0 K", "program": "dft", "known_error": "In our tests against measurements, in r²SCAN, electronic permittivities of main-group and closed-shell compounds were typically 4% too high (65 crystals), and static ones under 20 were 4% off (85, mostly measured at room temperature)."}, "notes": ["The indices and the reflectance, at normal incidence, hold well below the gap and above the vibrations, and the polarisability is by Clausius and Mossotti's relation. A single permittivity is a mean over directions, and the single index and the reflectance follow from the mean electronic permittivity. The principal indices are listed lowest first, and the birefringence is their spread.", "Tensors have x along a and y in the plane of a and b, and a Born tensor is that of the atom at its site's listed position, with a row for each direction of the field. An element's sites are numbered in the structure's order.", "The listed frequencies are harmonic, at Γ and transverse, with each degenerate set given once. Stability away from Γ wasn't calculated.", "The remaining notes are on the crystal's structure and ground state.", "The gap in r²SCAN is typically 20 to 30% too narrow, by our tests."], "values": {"static_permittivity": 6.72, "electronic_permittivity": 2.46, "ionic_permittivity": 4.26, "refractive_index": 1.57, "principal_refractive_indices": [1.551, 1.551, 1.604], "birefringence": 0.054, "reflectance_below_the_gap": 0.049, "electronic_polarisability_Å3_per_formula_unit": 7.98, "static_permittivity_tensor": [[7.37, 0, 0], [0, 6.48, 0], [0, 0, 6.33]], "electronic_permittivity_tensor": [[2.4, 0, 0], [0, 2.57, 0], [0, 0, 2.41]], "born_charges_e": [{"site": "Ba", "mean": 2.7, "tensor": [[2.55, 0, 0], [0, 2.9, 0], [0, 0, 2.64]]}, {"site": "S", "mean": 3.51, "tensor": [[3.36, 0, 0], [0, 3.79, 0], [0, 0, 3.39]]}, {"site": "O1", "mean": -1.58, "tensor": [[-0.87, 0, 0], [0, -1.68, -0.56], [0, -0.54, -2.18]]}, {"site": "O2", "mean": -1.53, "tensor": [[-2.09, 0.36, 0], [0.46, -1.66, 0], [0, 0, -0.83]]}], "infrared_active_frequencies_cm-1": [82, 104, 161, 188, 201, 486, 588, 592, 640, 987, 1082, 1104, 1122], "permittivity_that_each_adds": [1.15, 0.75, 1.12, 0.4, 0.36, 0.0, 0.02, 0.04, 0.06, 0.0, 0.13, 0.11, 0.12], "other_optical_frequencies_cm-1": [30, 56, 71, 74, 87, 91, 113, 162, 179, 199, 412, 412, 479, 594, 604, 643, 988, 1093, 1106, 1121], "highest_polar_longitudinal_frequency_cm-1": 1201}, "measured": ["Measured on BaSO4 (Pnma): highest zone-centre phonon 1166 cm⁻¹ (295 K, Raman spectroscopy).", "Measured on BaSO4 (barite, Pnma): refractive index 1.637 (at 589 nm, mean index).", "Measured on BaSO4 (barite): refractive index 1.637 (at 589 nm, one index of a birefringent crystal).", "Measured on BaSO4 (baryte, Pnma): refractive index 1.648 (at 589.3 nm, birefringent).", "Measured on BaSO4 (baryte, Pnma): size of the birefringence 0.012 (single crystal, at 589 nm).", "Measured on BaSO4 (barite, Pnma): static permittivity 12.6 (single crystal, principal axis 2).", "Measured on BaSO4 (Pnma): static permittivity 12.25 (principal axis II).", "Measured on BaSO4 (barite, Pnma): static permittivity 7.7 (single crystal, principal axis 3)."], "structure": {"cell": {"a": 7.614, "b": 6.875, "c": 7.793}, "sites": [["Ba", "4c", 0, 0.1728, 0.25], ["S", "4c", 0, 0.6721, 0.25], ["O", "8f", 0, 0.2002, 0.5966], ["O", "8g", 0.1574, 0.5453, 0.25]], "relaxed_in": "r²SCAN", "starting_structure": "a calculated one from the Alexandria database"}, "ground_state": {"method": "r²SCAN", "program": "dft", "energy_above_hull_meV_per_atom": 46, "magnetic_order": "none"}, "notes_on_the_results": {"notes": ["Of the 4.26 that the ions add to the mean permittivity, 1.15 comes from the vibration at 82 cm⁻¹ (kinetic energy 63% O, 26% Ba and 11% S), 1.12 from that at 161 cm⁻¹ (42% O, 41% Ba and 17% S) and 0.75 from that at 104 cm⁻¹ (64% O, 26% Ba and 11% S). The polar vibrations' mean frequency, weighted by what each adds and taken over inverse squares, is 118 cm⁻¹.", "The lowest optical vibration's kinetic energy is 65% Ba, 23% O and 12% S, and the highest one's 55% O and 45% S.", "The structure's symmetry forbids piezoelectricity.", "The remaining notes are on the crystal's structure and ground state.", "The crystal lies 46 meV per atom above another structure of this formula, a measured one (COD 8107510) in space group Pnma."]}, "run_times": {"this_property": ["r²SCAN DFPT Γ-point phonons, permittivity and Born charges with their ground state (12 atoms, 63 k-points, further k-points of its own for the field's response): 19 s on 16 vCPUs (Intel Xeon)."]}}